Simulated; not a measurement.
{"formula": "Zr5Si3", "space_group": "P6_3/mcm", "property": "Raman spectrum", "method": {"name": "harmonic modes at Γ, from force constants by perturbation theory in r²SCAN", "program": "The DFT code, with our own scripts for the modes and their symmetries", "known_error": "In our tests on 8 metals, half of 23 measured Raman lines were met within 2.1%, but three were 13 to 15% off."}, "notes": ["Only a few kinds of bond are examined in naming a mode's motion, so it may also stretch others.", "The lines' areas aren't calculated.", "The k-points can move a metal's low modes far: in our tests a denser mesh raised one by half in one metal, and made a large imaginary one real in another."], "caution": "Some of these results are doubtful; see the notes after them.", "values": {"lines_allowed_by_symmetry": 10, "strongest_line_cm-1": null, "strongest_line_percent_of_area": null, "strongest_line_efficiency_1e-9_per_cm_per_sr": null, "total_efficiency_1e-9_per_cm_per_sr": null, "lines": [{"frequency_cm-1": 103, "symmetry": "E1g", "kinetic_energy_and_motion": "Zr 75%, Si 25%"}, {"frequency_cm-1": 124, "symmetry": "E2g", "kinetic_energy_and_motion": "Zr 99%"}, {"frequency_cm-1": 153, "symmetry": "E2g", "kinetic_energy_and_motion": "Zr 84%, Si 16%"}, {"frequency_cm-1": 154, "symmetry": "E1g", "kinetic_energy_and_motion": "Zr 92%"}, {"frequency_cm-1": 157, "symmetry": "A1g", "kinetic_energy_and_motion": "Zr 93%"}, {"frequency_cm-1": 194, "symmetry": "E2g", "kinetic_energy_and_motion": "Zr 95%"}, {"frequency_cm-1": 271, "symmetry": "E1g", "kinetic_energy_and_motion": "Si 67%, Zr 33%; stretches Zr–Si"}, {"frequency_cm-1": 311, "symmetry": "A1g", "kinetic_energy_and_motion": "Si 93%; stretches Zr–Si"}, {"frequency_cm-1": 326, "symmetry": "E2g", "kinetic_energy_and_motion": "Si 83%, Zr 17%; stretches Zr–Si"}, {"frequency_cm-1": 357, "symmetry": "E2g", "kinetic_energy_and_motion": "Si 95%; stretches Zr–Si"}], "optical_modes_by_where_symmetry_allows_them": {"Raman": "2A1g + 3E1g + 5E2g", "infrared": "2A2u + 4E1u", "neither Raman nor infrared": "3A2g + B1g + 3B1u + 2B2g + 2B2u + 3E2u"}}, "structure": {"cell": {"a": 7.998, "c": 5.572}, "sites": [["Zr", "4d", "1/3", "2/3", 0], ["Zr", "6g", 0.2544, 0, 0.25], ["Si", "6g", 0.6114, 0, 0.25]], "relaxed_in": "r²SCAN", "starting_structure": "a measured one from the Crystallography Open Database"}, "ground_state": {"method": "r²SCAN", "program": "dft", "energy_above_hull_meV_per_atom": 22, "magnetic_order": "none"}, "notes_on_the_results": {"notes": ["In r²SCAN the crystal has no gap, so any laser would be in resonance.", "A separate calculation of its harmonic spectrum, by frozen waves, found no imaginary mode at its own wavevectors."]}, "run_times": {"this_property": ["r²SCAN DFPT Γ-point phonons with their ground state (16 atoms, 441 k-points): 16 min on 16 vCPUs (AMD EPYC)."]}}